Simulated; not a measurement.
{"formula": "Ag3Ni3PtO8", "space_group": "C2/m", "property": "magnetic moments under pressure", "method": {"name": "r²SCAN+U (U = 2.4 eV on Ni), from cells of slightly less and more volume with the shape and atoms relaxed, at 0 K", "program": "dft", "known_error": "In our tests of r²SCAN on three strongly magnetic metals, the net moment's fall with pressure was within 12% of the measured one in two of them, but three times too small in YFe₂, and in 29 crystals whose d ln m/d ln V was 1 or more, another meta-GGA found no magnetic order in half, and typically differed by a factor of two in the rest."}, "notes": ["The values leave out spin–orbit coupling.", "The remaining notes are on the crystal's structure and ground state.", "r²SCAN+U can choose the wrong magnetic order, or give one to a crystal that really has none."], "caution": "The crystal's structure or ground state is in some doubt; see the notes after the results.", "structure": {"cell": {"a": 10.403, "b": 5.886, "c": 7.26, "beta": 122.01}, "sites": [["Ag", "2a", 0, 0, 0], ["Ag", "4e", 0.25, 0.25, 0], ["Ni", "2c", 0, 0, 0.5], ["Ni", "4f", 0.25, 0.25, 0.5], ["Pt", "2d", 0, 0.5, 0.5], ["O", "4i", 0.1113, 0, 0.3429], ["O", "4i", 0.3882, 0, 0.6524], ["O", "8j", 0.1429, 0.2487, 0.67]], "relaxed_in": "r²SCAN+U (U = 2.4 eV on Ni)", "starting_structure": "a calculated one from the Alexandria database"}, "values": {"log_moment_slope_with_log_volume": 1.15, "hydrostatic_bulk_modulus_GPa": 115}, "ground_state": {"method": "r²SCAN+U", "program": "dft", "energy_above_hull_meV_per_atom": 44, "magnetic_order": "ferromagnetic"}, "notes_on_the_results": {"notes": ["With 2% less and more volume (steps of 0.02 in ln V), and the shape and atoms relaxed, in the same magnetic order, the pressure changes by +2.33 and −2.26 GPa, which is a bulk modulus of 115 GPa. Each 1% of volume changes a by 0.36%, b by 0.39% and c by −0.14%, and the angles too.", "The integral of the spin density's size, which is 0.36 μB per atom, changes by −2.24% when squeezed and by +2.35% when stretched, so d ln m/d ln V is 1.15. The net moment doesn't change.", "The remaining notes are on the crystal's structure and ground state.", "The crystal comes out as a metal with its U, which suits insulators: a U favours moments, and an order of charges or orbitals that would open a gap can be missed."]}, "run_times": {"this_property": ["r²SCAN+U relaxation in a fixed cell, 9 runs (15 atoms, 480 k-points, spin-polarised): from 57 s (3 steps) to 3.6 min (5 steps) on 16 vCPUs (Intel Xeon), summing to 17 min."]}}